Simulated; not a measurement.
{"material": "amorphous SiO₂/largely crystalline HfO₂ with an oxide layer of 75% Nb and 25% Zr", "family": "dipole layers between amorphous silica and largely crystalline hafnia", "design": {"dopant": "Nb", "codopant": "Zr", "share": 25}, "added_cations_1e14_per_cm2": {"Nb": 5.44, "Zr": 1.81}, "method": "Learned potentials made this structure. NEP89 quenched the two films, and PET-MAD relaxed them, and then, with every mass set to 25 u, melted the middle of the stack at 5000 K, held it at 3200 K for 4.5 ps, cooled it to 1400 K in 9 ps and then to 100 K, and relaxed it. r²SCAN at 500 eV (PAW, Γ point, dipole correction) then relaxed it for up to 12 steps, towards 0.12 eV/Å. Atoms tagged 0 stayed where the potentials put them, and those tagged 2 moved as one body. The undoped stacks' and crystalline oxides' values were calculated beforehand in the DFT code, with the same PAW files. A threshold shift is the vacuum step of a blank, which is the same stack with a layer of HfO₂, less this stack's.", "check_against_measurements": "This method missed its check: for six elements, differences between mean shifts were 0.32 V off, where 0.25 was allowed and predicting no change gives 0.44. That supports a large change's direction, and not its size. The other quantities are unchecked. No measured shift was compared for Nb. No measured shift was compared for Zr.", "limits": "There is no silicon channel, gate metal or fixed charge, and the layer was put at the interface by hand. The potentials have no explicit long-range electrostatics. PET-MAD's energies favour large dipoles more than r²SCAN's do, so it probably exaggerates differences between layers. The slab's free faces can set its gap. The melt's height is fixed by an assumed volume for each oxide, which the added thickness mostly repeats.", "note": "This is one small glass. Its step scatters from glass to glass by 0.6 to 1.2 V, depending on the layer, so only the mean of many is a prediction. A state's shares are as the DFT code divides it among the atoms, and another division would give other shares.", "zero_of_the_shifts": "The blank only adds HfO₂ to HfO₂, which should shift nothing, yet its vacuum step lies 0.26 ± 0.05 V from that of the stack with no layer, for an unknown cause. So the zero of these shifts is unsure by about that much, and those from the blank were mostly more negative than the measured ones. This layer's mean shift is negative from the blank and positive from the stack with no layer, so the calculation doesn't show which way it moves a threshold.", "threshold_shift_of_all_cells_V": {"mean": -0.156, "standard_error": 0.06, "cells": 126, "mean_from_the_stack_with_no_layer": 0.112}, "r2SCAN": {"vacuum_step_hafnia_less_silica_eV": -0.674, "slab_gap_eV": 2.813, "highest_filled_state_shares": {"O": 0.95, "Si": 0.0, "Hf": 0.05, "Nb": 0.0, "Zr": 0.0}, "lowest_empty_state_shares": {"O": 0.32, "Si": 0.0, "Hf": 0.02, "Nb": 0.64, "Zr": 0.02}, "threshold_shift_V": -0.919, "largest_force_left_eV_per_angstrom": 0.115, "dopants": {"Nb": {"effective_coordination_number": 4.62, "oxygen_bond_angstrom": 1.917, "share_of_its_oxygens_on_Si": 0.14, "share_of_its_oxygens_on_Hf": 0.41}, "Zr": {"effective_coordination_number": 4.4, "oxygen_bond_angstrom": 2.016, "share_of_its_oxygens_on_Si": 0.1, "share_of_its_oxygens_on_Hf": 0.4}}, "Si_O_Si_bridges": 45, "oxygens_on_one_Si": 6, "O_O_bonds": 0}, "structure_from_the_learned_potentials": {"cell_angstrom": [10.5, 10.5, 30.0], "elements": "O O O Si O O Si O O Si Si Si O O Si Si O Si O Si O Si Si Si O O Si O Si O O O Si Si O O Si O O Si O O Si O O O O O O O O O O Si O Si Si O O Si O O O O O O O O Si O O O O O O O Hf Hf Hf Hf Hf Hf O Hf O Hf O O O O Hf O Hf O O O Hf O O Hf O O O O O O Hf Hf O O O O Hf Hf O O O O O O O O O O Hf O O O O O Hf Hf Hf Hf O Hf O Hf O O O O O Hf O Nb O O Nb O O Zr O O O Zr O O O O O O Nb O O O Nb O O Nb Nb", "tags": "100100001000001110111101111100100010100001000010111100110001100001110101211222212111111212221122221122111111212121212111212221212211222212121221111111111111111111111111111", "positions_angstrom": [[4.078, 5.574, 16.055], [1.394, 6.51, 7.605], [8.62, 4.161, 5.347], [10.354, 6.662, 11.433], [8.257, 10.079, 8.887], [5.277, 7.773, 5.819], [3.845, 8.242, 6.387], [9.301, 0.424, 6.786], [5.129, 8.298, 10.305], [4.896, 7.31, 9.098], [1.675, 0.043, 8.973], [8.517, 4.153, 8.475], [9.757, 8.275, 7.519], [2.667, 0.768, 7.936], [8.466, 10.311, 10.483], [7.197, 2.492, 11.22], [6.035, 2.193, 12.28], [6.628, 7.547, 6.673], [4.295, 6.01, 9.878], [3.578, 1.014, 10.934], [3.879, 2.212, 9.909], [5.734, 9.366, 11.311], [4.367, 3.67, 6.39], [4.476, 7.915, 13.581], [9.057, 9.885, 13.499], [8.755, 6.489, 11.736], [7.777, 5.334, 11.216], [0.294, 7.882, 12.419], [2.022, 5.938, 6.222], [6.277, 7.185, 8.24], [7.323, 9.424, 11.186], [3.202, 4.806, 6.256], [3.911, 0.792, 6.925], [8.727, 9.536, 7.436], [6.476, 2.702, 9.765], [3.847, 7.892, 7.991], [10.363, 9.442, 12.558], [3.892, 2.138, 5.967], [4.679, 3.568, 7.979], [0.535, 7.675, 8.325], [0.061, 2.708, 6.516], [7.961, 3.821, 11.805], [7.195, 4.681, 6.018], [7.486, 8.92, 6.605], [1.434, 8.998, 8.569], [0.747, 5.16, 5.505], [9.902, 7.39, 20.071], [3.81, 9.864, 6.144], [0.167, 7.031, 9.857], [8.264, 1.317, 11.035], [4.969, 0.201, 10.881], [3.434, 1.725, 12.388], [7.202, 4.192, 7.556], [10.064, 4.243, 6.167], [6.295, 5.849, 11.518], [4.681, 5.703, 11.439], [5.148, 2.332, 8.908], [7.341, 6.294, 5.956], [0.371, 0.977, 8.772], [4.601, 2.862, 12.637], [2.29, 0.152, 10.478], [2.702, 7.331, 5.633], [9.688, 4.899, 7.618], [8.979, 2.593, 8.592], [5.714, 4.137, 5.54], [0.415, 5.248, 12.124], [4.258, 4.193, 11.771], [8.215, 5.113, 9.695], [9.943, 1.676, 7.64], [4.044, 6.715, 12.553], [5.21, 1.019, 7.921], [5.536, 7.326, 14.684], [9.99, 0.794, 24.653], [8.291, 4.748, 18.831], [0.212, 0.527, 18.39], [1.24, 3.187, 22.637], [2.993, 4.605, 23.118], [1.24, 1.942, 24.225], [8.246, 7.187, 24.228], [1.012, 6.341, 20.605], [6.492, 4.606, 23.117], [8.219, 0.941, 20.573], [6.405, 1.888, 20.863], [6.383, 3.46, 19.503], [5.567, 10.481, 16.054], [2.075, 10.056, 15.047], [4.455, 2.408, 19.383], [8.252, 8.436, 22.645], [8.155, 2.37, 19.164], [1.242, 5.715, 22.838], [9.993, 9.851, 23.131], [1.244, 8.436, 22.644], [4.889, 0.549, 20.354], [9.787, 9.948, 21.019], [9.996, 8.483, 24.607], [2.992, 8.485, 24.601], [8.242, 1.94, 24.223], [2.99, 3.237, 24.593], [5.36, 9.014, 12.815], [9.906, 3.561, 19.559], [9.991, 3.236, 24.598], [4.741, 0.466, 22.834], [6.128, 0.565, 18.434], [6.942, 5.667, 16.612], [2.942, 0.136, 20.996], [3.417, 0.156, 18.382], [2.97, 3.915, 19.286], [1.062, 2.016, 17.32], [4.744, 5.719, 22.83], [3.008, 7.17, 20.144], [6.489, 3.236, 24.589], [8.348, 9.614, 18.862], [2.99, 9.853, 23.127], [8.157, 8.27, 20.515], [2.997, 6.042, 24.646], [6.268, 4.655, 21.022], [8.244, 0.463, 22.838], [1.509, 2.406, 19.435], [4.78, 9.048, 19.844], [2.518, 3.436, 17.336], [2.991, 0.796, 24.649], [10.15, 4.847, 21.061], [1.239, 0.464, 22.84], [4.739, 3.193, 22.634], [6.491, 9.854, 23.126], [3.053, 4.857, 21.05], [6.493, 6.043, 24.645], [1.303, 9.055, 16.509], [8.247, 3.187, 22.636], [8.244, 5.716, 22.834], [10.316, 8.907, 17.857], [4.899, 6.219, 20.62], [4.74, 1.942, 24.219], [4.745, 7.189, 24.224], [9.992, 6.041, 24.65], [9.993, 4.602, 23.122], [2.981, 1.196, 15.96], [1.243, 7.188, 24.229], [4.787, 5.025, 18.975], [6.494, 8.485, 24.598], [1.208, 5.097, 19.099], [4.743, 8.441, 22.642], [6.489, 0.796, 24.647], [1.008, 0.512, 20.322], [6.691, 8.348, 17.031], [3.279, 8.696, 18.896], [3.28, 8.658, 14.336], [1.366, 9.028, 19.296], [4.636, 1.118, 17.15], [10.001, 1.91, 20.817], [10.188, 3.444, 17.433], [8.927, 5.323, 17.029], [4.075, 7.771, 17.488], [6.793, 9.918, 21.03], [9.077, 9.746, 16.368], [3.55, 3.769, 15.634], [6.605, 7.145, 20.254], [5.114, 2.856, 16.785], [9.688, 2.412, 13.724], [1.688, 3.84, 14.534], [9.713, 7.048, 17.325], [9.605, 4.988, 14.96], [9.262, 0.789, 14.781], [0.431, 1.04, 15.642], [9.926, 9.861, 11.034], [1.042, 10.211, 13.342], [5.471, 6.779, 16.448], [4.681, 3.25, 14.154], [7.786, 1.203, 15.732], [0.073, 4.118, 13.72], [7.281, 10.051, 17.098]]}, "structure_after_r2SCAN": {"cell_angstrom": [10.5, 10.5, 30.0], "elements": "O O O Si O O Si O O Si Si Si O O Si Si O Si O Si O Si Si Si O O Si O Si O O O Si Si O O Si O O Si O O Si O O O O O O O O O O Si O Si Si O O Si O O O O O O O O Si O O O O O O O Hf Hf Hf Hf Hf Hf O Hf O Hf O O O O Hf O Hf O O O Hf O O Hf O O O O O O Hf Hf O O O O Hf Hf O O O O O O O O O O Hf O O O O O Hf Hf Hf Hf O Hf O Hf O O O O O Hf O Nb O O Nb O O Zr O O O Zr O O O O O O Nb O O O Nb O O Nb Nb", "tags": "100100001000001110111101111100100010100001000010111100110001100001110101211222212111111212221122221122111111212121212111212221212211222212121221111111111111111111111111111", "positions_angstrom": [[4.144, 5.656, 15.9], [1.394, 6.51, 7.605], [8.62, 4.161, 5.347], [10.371, 6.648, 11.427], [8.257, 10.079, 8.887], [5.277, 7.773, 5.819], [3.845, 8.242, 6.387], [9.301, 0.424, 6.786], [5.122, 8.324, 10.283], [4.896, 7.31, 9.098], [1.675, 0.043, 8.973], [8.517, 4.153, 8.475], [9.757, 8.275, 7.519], [2.667, 0.768, 7.936], [8.467, 10.302, 10.488], [7.189, 2.491, 11.218], [6.034, 2.2, 12.285], [6.628, 7.547, 6.673], [4.315, 6.011, 9.901], [3.592, 1.031, 10.902], [3.864, 2.249, 9.895], [5.724, 9.404, 11.272], [4.367, 3.67, 6.39], [4.502, 7.97, 13.574], [9.054, 9.872, 13.486], [8.773, 6.478, 11.733], [7.785, 5.332, 11.219], [0.298, 7.878, 12.408], [2.022, 5.938, 6.222], [6.277, 7.185, 8.24], [7.316, 9.412, 11.175], [3.202, 4.806, 6.256], [3.911, 0.792, 6.925], [8.727, 9.536, 7.436], [6.472, 2.712, 9.762], [3.847, 7.892, 7.991], [10.366, 9.433, 12.567], [3.892, 2.138, 5.967], [4.679, 3.568, 7.979], [0.535, 7.675, 8.325], [0.061, 2.708, 6.516], [7.965, 3.814, 11.791], [7.195, 4.681, 6.018], [7.486, 8.92, 6.605], [1.434, 8.998, 8.569], [0.747, 5.16, 5.505], [9.98, 7.442, 20.176], [3.81, 9.864, 6.144], [0.168, 7.031, 9.847], [8.248, 1.31, 11.026], [5.0, 0.247, 10.784], [3.443, 1.705, 12.365], [7.202, 4.192, 7.556], [10.064, 4.243, 6.167], [6.308, 5.852, 11.53], [4.692, 5.716, 11.473], [5.148, 2.332, 8.908], [7.341, 6.294, 5.956], [0.371, 0.977, 8.772], [4.597, 2.839, 12.683], [2.306, 0.154, 10.466], [2.702, 7.331, 5.633], [9.688, 4.899, 7.618], [8.979, 2.593, 8.592], [5.714, 4.137, 5.54], [0.449, 5.24, 12.088], [4.274, 4.215, 11.874], [8.211, 5.113, 9.69], [9.943, 1.676, 7.64], [4.058, 6.769, 12.545], [5.21, 1.019, 7.921], [5.632, 7.385, 14.596], [10.01, 0.762, 24.708], [8.441, 4.887, 18.812], [0.242, 0.558, 18.388], [1.261, 3.155, 22.692], [3.013, 4.572, 23.174], [1.261, 1.91, 24.28], [8.266, 7.154, 24.284], [1.047, 6.335, 20.702], [6.513, 4.574, 23.173], [8.233, 1.23, 20.914], [6.321, 1.958, 20.93], [6.319, 3.483, 19.547], [5.639, 10.617, 16.064], [2.132, 10.115, 15.083], [4.467, 2.402, 19.361], [8.272, 8.404, 22.701], [8.148, 2.519, 19.34], [1.262, 5.683, 22.893], [10.013, 9.819, 23.186], [1.264, 8.404, 22.7], [4.912, 0.512, 20.362], [9.746, 10.056, 21.04], [10.016, 8.451, 24.663], [3.012, 8.453, 24.656], [8.262, 1.908, 24.278], [3.01, 3.205, 24.649], [5.284, 9.12, 12.769], [9.949, 3.664, 19.553], [10.011, 3.204, 24.654], [4.761, 0.434, 22.89], [6.239, 0.59, 18.448], [6.99, 5.718, 16.586], [2.958, 0.159, 21.032], [3.592, 0.118, 18.469], [2.988, 3.957, 19.308], [1.116, 2.053, 17.329], [4.764, 5.687, 22.885], [3.022, 7.162, 20.167], [6.51, 3.204, 24.644], [8.41, 9.407, 18.702], [3.01, 9.821, 23.183], [8.218, 8.363, 20.512], [3.017, 6.01, 24.702], [6.288, 4.682, 21.072], [8.264, 0.431, 22.894], [1.614, 2.388, 19.407], [4.793, 8.98, 19.961], [2.503, 3.575, 17.337], [3.012, 0.764, 24.705], [10.16, 4.87, 21.128], [1.26, 0.432, 22.895], [4.759, 3.161, 22.69], [6.512, 9.822, 23.182], [3.056, 4.852, 21.099], [6.514, 6.011, 24.701], [1.418, 9.096, 16.525], [8.268, 3.155, 22.692], [8.264, 5.684, 22.89], [10.373, 8.921, 17.838], [4.953, 6.271, 20.693], [4.76, 1.91, 24.274], [4.765, 7.157, 24.28], [10.013, 6.009, 24.706], [10.014, 4.57, 23.178], [3.008, 1.229, 16.115], [1.264, 7.156, 24.285], [4.809, 5.062, 19.042], [6.515, 8.453, 24.654], [1.205, 5.101, 19.165], [4.763, 8.409, 22.698], [6.51, 0.764, 24.703], [1.023, 0.548, 20.323], [6.73, 8.422, 16.855], [3.326, 8.675, 18.916], [3.325, 8.692, 14.379], [1.424, 9.066, 19.281], [4.725, 1.19, 17.224], [10.102, 2.016, 20.83], [10.217, 3.458, 17.428], [9.0, 5.363, 16.994], [4.193, 7.738, 17.537], [6.878, 10.024, 21.04], [9.181, 9.768, 16.3], [3.589, 3.832, 15.678], [6.671, 7.187, 20.378], [5.142, 2.96, 16.864], [9.779, 2.4, 13.696], [1.757, 3.84, 14.511], [9.854, 7.055, 17.287], [9.68, 4.979, 14.924], [9.345, 0.774, 14.767], [0.508, 1.075, 15.633], [9.934, 9.864, 11.037], [1.035, 10.192, 13.381], [5.54, 6.835, 16.374], [4.644, 3.082, 14.226], [7.887, 1.239, 15.731], [0.144, 4.105, 13.694], [7.372, 10.086, 17.068]]}, "run_times": ["melt and quench of 2 cells with the learned potential PET-MAD, 64 runs (171 atoms): 4,089 to 6,558 s each on 4 vCPUs (AMD EPYC).", "r²SCAN relaxation, 128 runs (171 atoms): 105 to 1,025 s each on 16 vCPUs (AMD EPYC, Intel Xeon).", "HSE06 single point, 4 runs (171 atoms): 503 to 756 s each on 16 vCPUs (AMD EPYC)."]}